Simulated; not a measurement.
{"formula": "LaYRh2B2N2", "space_group": "P4mm", "property": "electric field gradients and quadrupole couplings", "method": {"name": "r²SCAN", "program": "dft", "known_error": "In our tests on 74 crystals, 83 quadrupole couplings of various elements lay typically 10% from the measured ones, and within 25% four times in five, though small ones can be far off."}, "notes": ["The gradients are for atoms at rest. Vzz is the tensor's principal value of largest size. A coupling is the size of eQVzz/h, for the isotope's tabulated quadrupole moment Q (Stone, IAEA, INDC(NDS)-0833, 2021). A site's number counts its element's sites in the structure's order."], "structure": {"cell": {"a": 3.804, "c": 7.407}, "sites": [["La", "1a", 0, 0, 0], ["Y", "1b", 0.5, 0.5, 0.34], ["Rh", "2c", 0.5, 0, 0.6683], ["B", "1a", 0, 0, 0.5249], ["B", "1b", 0.5, 0.5, 0.822], ["N", "1a", 0, 0, 0.3272], ["N", "1b", 0.5, 0.5, 0.0223]], "relaxed_in": "r²SCAN", "starting_structure": "a calculated one from the Open Quantum Materials Database"}, "values": {"sites": {"La": {"Vzz_1e21_V_per_m2": -11.5, "asymmetry": 0.0, "isotope": "139La", "quadrupole_coupling_size_MHz": 57.2, "highest_NQR_line_MHz": 12.3}, "Y": {"Vzz_1e21_V_per_m2": -10.4, "asymmetry": 0.0}, "Rh": {"Vzz_1e21_V_per_m2": 20.5, "asymmetry": 0.06}, "B1": {"Vzz_1e21_V_per_m2": -1.52, "asymmetry": 0.0, "Vzz_axis": "along c (towards a neighbouring N)", "isotope": "11B", "quadrupole_coupling_size_MHz": 1.5, "highest_NQR_line_MHz": 0.748}, "B2": {"Vzz_1e21_V_per_m2": -1.23, "asymmetry": 0.0, "Vzz_axis": "along c (towards a neighbouring N)", "isotope": "11B", "quadrupole_coupling_size_MHz": 1.2, "highest_NQR_line_MHz": 0.602}, "N1": {"Vzz_1e21_V_per_m2": -2.36, "asymmetry": 0.0, "isotope": "14N", "quadrupole_coupling_size_MHz": 1.16, "highest_NQR_line_MHz": 0.873}, "N2": {"Vzz_1e21_V_per_m2": 0.0}}}, "ground_state": {"method": "r²SCAN", "program": "dft", "energy_above_hull_meV_per_atom": 34, "magnetic_order": "none"}, "notes_on_the_results": {"notes": ["By Löwdin's projections, B1's p orbital along the axis of Vzz holds 0.85 electrons, and the two across it 0.80 each on average; B2's p orbital along the axis of Vzz holds 0.84 electrons, and the two across it 0.79 each on average. These counts move charge from anions to cations, so they compare only between sites with like neighbours, and to about 0.03 electron. In our tests an imbalance of under 0.2 electron followed the gradient poorly.", "At N2, Vzz is under 0.005 in size, and is counted as zero.", "At La, Y, Rh and N1, a coarser mesh of k-points may change the gradient by up to a quarter, or by 0.04 × 10²¹ V/m² where it is small."]}, "run_times": {"this_property": ["r²SCAN single point with electric field gradients (8 atoms, 3,600 k-points): 18 s on 16 vCPUs (AMD EPYC).", "r²SCAN single point with electric field gradients (8 atoms, 1,728 k-points): 36 s on 4 vCPUs (AMD EPYC).", "r²SCAN single point (8 atoms, 810 k-points): 28 s on 4 vCPUs (AMD EPYC).", "Together these used 9.1 vCPU-minutes."]}}